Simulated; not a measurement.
{"formula": "Sr3CoRuO6", "space_group": "C2/c", "property": "surface energy and band edges", "of": {"face": "(1 0 0)", "terminations": ["O, with SrCo at 1.11 Å beneath it as cut", "O, with Sr at 1.04 Å beneath it as cut"]}, "method": {"name": "r²SCAN+U (U = 2.3 eV on Co) on a slab", "program": "dft", "known_error": "Magnets with a gap are untested, and on ten faces of other crystals ionisation energies were on average 0.8 eV too low in r²SCAN and 0.4 eV off in HSE06, and up to 1.7 and 1.1 too low. No slab in those tests had a U."}, "notes": ["The slab was started in the crystal's magnetic order, and no other was tried at the face.", "The moments are sizes, for each element's outermost atoms, however deep those lie. Each is within a sphere whose radius is about 0.4 of its atom's shortest bond, so a change in that bond at the face changes the value by that alone.", "The cut isn't flat, but goes round some atoms.", "The cut breaks 18.3 Sr–O (2.49 to 2.76 Å), 6.1 Co–O (2.12 to 2.39 Å) and 3.1 Ru–O (2.04 Å) bonds per nm², for the two new faces together.", "The slab's two sides differ, so its energy and stress are their means, and any pair of numbers is in the order of the terminations.", "The slab is bare and stoichiometric. A learned potential (PET-OMat) chose its cut and starting positions, from which r²SCAN+U relaxed it, with its middle held. A reconstruction may have been missed.", "The remaining notes are on the crystal's structure and ground state.", "r²SCAN+U can choose the wrong magnetic order, or give one to a crystal that really has none.", "With a U, an order of the d orbitals can distort a crystal far more than it really does."], "caution": "Some of these results are doubtful; see the notes after them.", "structure": {"cell": {"a": 9.116, "b": 9.638, "c": 6.794, "beta": 92.68}, "sites": [["Sr", "4e", 0, 0.1148, 0.25], ["Sr", "8f", 0.1832, 0.4323, 0.3897], ["Co", "4e", 0, 0.7637, 0.25], ["Ru", "4c", 0.25, 0.25, 0], ["O", "8f", 0.0695, 0.3484, 0.0544], ["O", "8f", 0.1224, 0.0868, 0.9082], ["O", "8f", 0.2145, 0.3141, 0.7142]], "relaxed_in": "r²SCAN+U (U = 2.3 eV on Co)", "starting_structure": "a calculated one from the Materials Project", "slab": {"atoms": 220, "thickness_A": 22.8, "surface_cell": {"a": 11.79, "b": 11.79, "gamma": 70.4}}}, "values": {"mean_surface_energy_J_per_m2": 1.08, "ionisation_energy_eV": [3.84, 4.04], "electron_affinity_eV": [3.14, 3.34], "mean_tensile_surface_stress_averaged_over_directions_N_per_m": 1.2, "outer_atoms_move_out_from_slab_middle_A": [{"O": -0.45}, {"O": -0.09}], "moment_within_spheres_of_topmost_atoms_μB": [{"Co": 2.43, "Ru": 1.07}, {"Co": 2.58, "Ru": 0.97}], "their_moment_within_spheres_in_the_crystal_μB": [{"Co": 2.6, "Ru": 1.1}, {"Co": 2.6, "Ru": 1.1}]}, "ground_state": {"method": "r²SCAN+U", "program": "dft", "energy_above_hull_meV_per_atom": 0, "magnetic_order": "antiferromagnetic"}, "notes_on_the_results": {"notes": ["A calculation of the band edges in HSE06 failed.", "The surface stress isn't converged with thickness: a thinner slab gives 1.0 N/m.", "In the slab's middle, the orbitals that have a U started from the crystal's own filling. Near its faces they went on from a thinner slab's, which had started from that too. The free atoms were slightly shaken. Some or all of the outer Co ions ended in another filling than the crystal's. The outer ions' other fillings weren't searched, and one may lie lower.", "The remaining notes are on the crystal's structure and ground state.", "The crystal's relaxation began in space group R-3c with 22 atoms in the primitive cell, and didn't keep that symmetry.", "The crystal has moments on Ru, which has no U, and in our tests on such compounds the gap in r²SCAN+U was typically a third of HSE06's.", "The ground state leaves out spin–orbit coupling, which is strong on Ru, and can change or remove the moments, and with them the order and any gap."]}, "run_times": {"this_property": ["The learned potential PET-OMat, first guess at the structure, which DFT may not use (44 atoms): 10 s on 4 vCPUs (AMD EPYC).", "The learned potential PET-OMat, screening and relaxations of candidate slabs, 4 runs: from 1.7 min (at most 96 atoms, 1 face) to 9.5 min (at most 200 atoms, 9 faces) on 16 vCPUs, summing to 17 min.", "r²SCAN+U single point, 6 runs (spin-polarised, cell with vacuum): from 6.4 min (132 atoms, 15 k-points) to 2.0 h (220 atoms, 9 k-points) on 32 vCPUs (AMD EPYC), summing to 2.8 h.", "r²SCAN+U single point, 17 runs (spin-polarised): from 41 s (44 atoms, 54 k-points) to 39 min (132 atoms, 9 k-points, cell with vacuum) on 16 vCPUs, summing to 1.9 h.", "r²SCAN+U relaxation in a fixed cell, 9 runs (spin-polarised): from 6.0 min (44 atoms, 75 k-points, 6 steps) to 18 min (132 atoms, 8 k-points, cell with vacuum, 6 steps) on 16 vCPUs (AMD EPYC), summing to 98 min.", "r²SCAN+U relaxation in a fixed cell, 4 runs (spin-polarised, cell with vacuum): from 9.1 min (132 atoms, 9 k-points, 6 steps) to 32 min (220 atoms, 4 k-points, 10 steps) on 32 vCPUs (AMD EPYC), summing to 65 min.", "r²SCAN+U single point with band energies, 3 runs (spin-polarised, cell with vacuum): from 11 min (132 atoms, 15 k-points, bands at 17 k-points) to 24 min (220 atoms, 9 k-points, bands at 14 k-points) on 32 vCPUs (AMD EPYC), summing to 46 min.", "r²SCAN+U single point with band energies, 4 runs (spin-polarised): from 27 s (44 atoms, 18 k-points, bands at 1 k-point) to 14 min (132 atoms, 9 k-points, bands at 14 k-points, cell with vacuum) on 16 vCPUs (AMD EPYC), summing to 27 min.", "HSE06 single point with band energies (44 atoms, 18 k-points, bands at 4 k-points, spin-polarised): 2.4 min on 32 vCPUs (AMD EPYC).", "HSE06 single point, with its SCF unconverged, 4 runs (spin-polarised, cell with vacuum): from 26 min (88 atoms, 4 k-points) to 48 min (132 atoms, 4 k-points) on 32 vCPUs (AMD EPYC), summing to 2.5 h.", "HSE06 single point, out of memory (132 atoms, 4 k-points, spin-polarised, cell with vacuum): 96 s on 16 vCPUs (AMD EPYC).", "HSE06 single point, unfinished, 4 runs (88 atoms, spin-polarised, cell with vacuum): from 5.0 h to 6.3 h (both of those: 4 k-points) on 32 vCPUs (AMD EPYC), summing to 24 h.", "Together these used 1056 vCPU-hours.", "These runs were for 5 cuts of its faces together."]}}